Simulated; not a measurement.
{"formula": "Fr2KAt3", "space_group": "P-3m1", "property": "refractive index and optical absorption", "method": {"name": "r²SCAN+rVV10 by independent particles, moved to HSE06's gap, without excitons, local fields, phonons or spin–orbit coupling", "program": "dft", "known_error": "In our tests on 54 crystals with direct gaps over 1.2 eV, it missed the refractive index measured below the gap by 3% on average, while Abbe numbers were about a quarter too high, and absorption near the edge was often only half the measured."}, "notes": ["The onsets rest on HSE06's gap, which is too narrow in such halides, and leave out excitons, which lower a real edge and so take back part of that error. In our tests on five, that gap lay from 1.5 eV under the measured edge of absorption to 0.3 above it.", "The remaining notes are on the crystal's structure and ground state.", "Nearly all the compounds of At and Fr from which the hull is built are copies of like elements' compounds, so a missing competing phase is likelier than usual.", "Spin–orbit coupling, left out unless a result names it, is strong in At. In our r²SCAN tests it raised four astatides' formation energies by 0.2 eV per At atom, lowered KAtF₄'s by as much, and narrowed the astatides' gaps by up to 0.9 eV.", "The gap in r²SCAN+rVV10 is typically 20 to 30% too narrow, by our tests.", "With spin–orbit coupling a gap in r²SCAN+rVV10 is usually too narrow, so it needn't be nearer the real one than the gap without."], "caution": "Some of these results are doubtful; see the notes after them.", "values": {"refractive_index_at_long_wavelengths": 1.81, "electronic_permittivity": 3.27, "refractive_index_at_589_nm": 1.86, "refractive_index_at_589_nm_by_polarisation": {"across c": 1.86, "along c": 1.87}, "birefringence_at_long_wavelengths": 0.011, "birefringence_at_589_nm": 0.014, "abbe_number": 20, "onset_of_direct_absorption_at_1_per_μm_eV": 3.79, "onset_above_band_gap_eV": 0.04, "onset_of_direct_absorption_at_10_per_μm_eV": 4.71, "direct_absorption_at_589_nm_per_μm": 0, "efficiency_of_an_ideal_solar_cell_0.5_μm_thick_by_direct_absorption_percent": 0.3}, "structure": {"cell": {"a": 5.399, "c": 13.586}, "sites": [["Fr", "2d", "1/3", "2/3", 0.32], ["K", "1a", 0, 0, 0], ["At", "1b", 0, 0, 0.5], ["At", "2d", "1/3", "2/3", 0.8605]], "relaxed_in": "r²SCAN+rVV10", "starting_structure": "a guess, made by putting other elements into another crystal's structure, with its cell estimated from like compounds, by learned potentials and a fit to DFT's volumes"}, "ground_state": {"method": "r²SCAN+rVV10", "program": "dft", "energy_above_hull_meV_per_atom": 46, "magnetic_order": "none"}, "notes_on_the_results": {"notes": ["Every transition is moved up by 0.44 eV, which makes the least direct gap 3.75 eV, as in HSE06. That is also its band gap.", "The transition across r²SCAN+rVV10's least direct gap, at Γ, is allowed: its Kane energy 2|p|²/m is 2.78 eV, as a mean over polarisations (0.00 across c and 8.3 along c). Another strong transition lies only 0.03 eV higher, and isn't counted.", "The polarisations' onsets lie close together: their spread, from where one reaches 1 per μm to where all do, is 0.04 eV.", "Up to 11 eV, the mean ε₂, smoothed by 0.1 eV, has peaks of 4.8 at 6.3 eV and 5.2 at 8.1 eV.", "Spin–orbit coupling, which is left out, narrows the least direct gap by 0.91 eV, and may move the onsets by as much. A solar cell's efficiency could be far from this one."]}, "run_times": {"this_property": ["HSE06 single point with band energies (6 atoms, 36 k-points, bands at 3 k-points): 29 s on 32 vCPUs (Intel Xeon).", "r²SCAN+rVV10 single point with independent-particle optics, 2 runs (6 atoms, 54 k-points): 39 s (1 k-point for the optics, 21 empty bands) and 8.9 min (55 empty bands, k·p interpolation between the k-points) on 4 vCPUs (Intel Xeon).", "Together these used 54 vCPU-minutes."]}}